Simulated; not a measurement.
{"formula": "NiTi3S6", "space_group": "R-3", "property": "plasma frequency and Fermi velocity", "method": {"name": "r²SCAN", "program": "The DFT code and BoltzTraP2 26.3.1", "known_error": "In our tests on 28 metals, its plasma frequencies missed the measured ones by 13% in the median and were mostly too high, most of all in the magnets Fe and FeSn, at 1.7 and 2.6 times the measured."}, "notes": ["BoltzTraP2 interpolated the bands from 604 irreducible k-points. The sums over the Fermi surface are at 300 K, without spin–orbit coupling. The plasma frequency is Drude's, unscreened. All electrons are taken to have one mean free path λ, which isn't calculated. Correlations that make electrons heavier are left out.", "These are the figures of the magnetic order that is given, and can change much with that order.", "The remaining notes are on the crystal's structure and ground state.", "Without a U, r²SCAN can turn an insulating sulfide or selenide with moments into a metal, as r²SCAN did GaV₄S₈ in our tests, though most such metals had no gap in HSE06 either.", "r²SCAN can give a metal moments that are too large, or that the real one lacks, and can choose the wrong order."], "structure": {"cell": {"a": 5.902, "c": 17.081}, "sites": [["Ni", "3a", 0, 0, 0], ["Ti", "3b", 0, 0, 0.5], ["Ti", "6c", 0, 0, 0.1714], ["S", "18f", 0.003, 0.3295, 0.0826]], "relaxed_in": "r²SCAN", "starting_structure": "a measured one from the Crystallography Open Database"}, "values": {"plasma_frequency_eV": 2.03, "rms_fermi_velocity_1e5_m_per_s": 2.51, "resistivity_times_mean_free_path_1e-16_ohm_m2": 31.9, "lowest_plasma_frequency_eV": 1.65, "highest_plasma_frequency_eV": 2.2, "resistivity_times_mean_free_path_along_best_axis_1e-16_ohm_m2": 28.0, "resistivity_times_mean_free_path_along_worst_axis_1e-16_ohm_m2": 44.4, "spin_polarisation_of_current_percent": -30}, "ground_state": {"method": "r²SCAN", "program": "dft", "energy_above_hull_meV_per_atom": 0, "magnetic_order": "ferrimagnetic"}, "notes_on_the_results": {"notes": ["The plasma frequency is 2.20 eV in the ab plane and 1.65 along c, with a root mean square of 2.03.", "The resistivity times λ is 28.0 × 10⁻¹⁶ Ω m² in the ab plane and 44.4 along c, with a harmonic mean of 31.9.", "The mean plasma frequency is 1.20 eV for the majority spin and 1.64 eV for the minority spin, which add in squares. In these sums the two spins have 0.09 and 0.34 states per eV and atom, with root-mean-square velocities of 3.23 and 2.28 × 10⁵ m/s. With one relaxation time, the current's spin polarisation is 30%, in favour of the minority spin."]}, "run_times": {"this_property": ["r²SCAN single point with band energies, 5 runs (10 atoms, 648 k-points, spin-polarised): from 36 s (bands at 78 k-points) to 88 s (bands at 604 k-points) on 16 vCPUs (AMD EPYC), summing to 5.3 min.", "BoltzTraP2, band interpolation and Boltzmann transport, 3 runs (10 atoms, 10 bands): from 4 s (226 irreducible k-points) to 5 s (604 irreducible k-points) on 4 vCPUs (Intel Xeon), summing to 14 s.", "Together these used 86 vCPU-minutes."]}}